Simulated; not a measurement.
{"formula": "RbKTeO4", "space_group": "Ama2", "property": "effective masses", "method": {"name": "r²SCAN without spin–orbit coupling or phonons, as the bare bands' conductivity masses, averaged over each edge's carriers at 300 K", "program": "The DFT code and BoltzTraP2 26.3.1", "known_error": "We have no test on bands as narrow as its holes', whose masses depend strongly on the functional, and whose real carriers often hop as small polarons, while in our tests the electrons' masses of 12 semiconductors were 8% off HSE06's."}, "notes": ["A carrier's mass is the harmonic mean over directions.", "The distance to the next band is the least at one k-point, among the states within 0.1 eV of the edge.", "Values are capped at 50 mₑ. A heavier mass is only rough, and the interpolation's noise can make it far too light.", "Coordinates of k are in the reciprocal axes of the conventional cell.", "The remaining notes are on the crystal's structure and ground state.", "The gap in r²SCAN is typically 20 to 30% too narrow, by our tests."], "values": {"electron_mass_mₑ": 0.66, "electron_masses_by_direction_mₑ": {"along c": 0.62, "along b": 0.67, "along a": 0.69}, "electron_density_of_states_mass_mₑ": 0.64, "effective_density_of_conduction_states_at_300_K_per_cm3": 1.3e+19, "conduction_bottom_at": "Γ", "distance_to_the_next_conduction_band_eV": 0.88, "hole_mass_mₑ": 8.7, "hole_masses_by_direction_mₑ": {"along a": 4.1, "along c": 11, "along b": "over 50"}, "hole_density_of_states_mass_mₑ": 12, "effective_density_of_valence_states_at_300_K_per_cm3": 1e+21, "valence_top_at": "zone-boundary point k = (0, 1, 0)", "distance_to_the_next_valence_band_eV": 0.0}, "structure": {"cell": {"a": 8.366, "b": 10.69, "c": 6.532}, "sites": [["Rb", "4b", 0.25, 0.1916, 0], ["K", "4a", 0, 0, 0.4931], ["Te", "4b", 0.25, 0.3453, 0.4861], ["O", "4b", 0.25, 0.4375, 0.722], ["O", "4b", 0.25, 0.4531, 0.2685], ["O", "8c", 0.0748, 0.2455, 0.4715]], "relaxed_in": "r²SCAN", "starting_structure": "a calculated one, made by putting other elements into a structure from the Materials Project or the Crystallography Open Database and relaxing it with the learned potential PET-OMat"}, "ground_state": {"method": "r²SCAN", "program": "dft", "energy_above_hull_meV_per_atom": 29, "magnetic_order": "none"}, "notes_on_the_results": {"notes": ["Holes, whose edge lies at the zone-boundary point k = (0, 1, 0): 4.09 mₑ along a, 10.8 along c and 140 along b, with a harmonic mean of 8.70. Their density-of-states mass, with all bands and valleys, is 12.0 mₑ. At the edge's own wavevector, the next band lies 0.04 eV lower. Among the states within 0.1 eV of the edge, that vertical distance falls to zero."]}, "run_times": {"this_property": ["r²SCAN single point with band energies (14 atoms, 45 k-points, bands at 40 k-points): 31 s on 4 vCPUs (Intel Xeon).", "r²SCAN single point with band energies, 4 runs (14 atoms, 45 k-points): from 21 s (bands at 130 k-points) to 54 s (bands at 320 k-points) on 16 vCPUs (Intel Xeon), summing to 2.5 min.", "BoltzTraP2, band interpolation and Boltzmann transport (14 atoms, 7 bands, 352 irreducible k-points): 6 s on 4 vCPUs (AMD EPYC).", "Together these used 43 vCPU-minutes."]}}